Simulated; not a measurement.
{"formula": "LaCuSn", "space_group": "F-43m", "property": "Bader charges", "method": {"name": "r²SCAN, with Bader's analysis of the density", "program": "our DFT code", "known_error": "In our tests on over 100 crystals, our DFT code's and VASP's mean charges of an element differed by 0.01 e in the median, and by about 0.3 e at most, in perchlorates, where our DFT code's match a calculation with all the electrons."}, "notes": ["A Bader charge is not an oxidation state: in a salt it's usually smaller, and in an alloy it also counts how the atoms share the space.", "Our own script averages the atoms' charges, and gives any maximum of the density on a bond between two like atoms of a non-metal or metalloid to those atoms.", "Electrons between the atoms, as in an electride, count as an atom's unless the density has a maximum there.", "The values leave out spin–orbit coupling."], "caution": "The crystal's structure or ground state is in some doubt; see the notes after the results.", "values": {"mean_charges_e": {"La": 1.44, "Cu": -0.64, "Sn": -0.79}, "mean_basin_volumes_Å3": {"La": 23.3, "Cu": 19.1, "Sn": 33.8}}, "structure": {"cell": {"a": 6.731}, "sites": [["La", "4a", 0, 0, 0], ["Cu", "4c", 0.25, 0.25, 0.25], ["Sn", "4b", 0.5, 0.5, 0.5]], "relaxed_in": "r²SCAN", "starting_structure": "a calculated one from the Open Quantum Materials Database"}, "ground_state": {"method": "r²SCAN", "program": "our DFT code", "energy_above_hull_meV_per_atom": 10, "magnetic_order": "none"}, "notes_on_the_results": {"notes": ["The remaining notes are on the crystal's structure and ground state.", "The crystal lies 10 meV per atom above another structure of this formula, one from the Materials Project in space group P6_3/mmc.", "The ground state's bands, in r²SCAN, touch or overlap only slightly, and that functional can close a real gap."]}, "run_times": {"this_property": ["Our DFT code, r²SCAN single point with Bader charges (3 atoms, 14×14×14 k-mesh): 17 s on 4 vCPUs (Intel Xeon)."]}}